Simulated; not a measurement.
{"formula": "V2C", "space_group": "Pbcn", "property": "sound speeds, the Debye temperature, and rough estimates of the thermal conductivity", "method": {"name": "Christoffel's equation for sound, starting from the crystal as relaxed in OFR2", "program": "VASP 6.6.1", "run_in": "OFR2", "by_quantity": ["Debye temperature, longitudinal speed of sound, transverse speed of sound: OFR2, from the elastic constants"], "in_general": "The elastic constants, from strained cells in the ground state's own method, give the speeds and the Debye temperature. Cahill's model gives the conductivity of a glass, and Slack's formula a rough one for the crystal, with no scattering calculated and the anharmonicity guessed from Poisson's ratio. In our test on 51 measured crystals, with r²SCAN's elastic constants, Slack's was typically off by a factor of 2.6, either way. The ground state's own program gives the stresses. Our own scripts fit the elastic constants to them, and apply the published formulas."}, "structure": {"cell": {"a": 4.504, "b": 5.731, "c": 4.994}, "sites": [["V", "8d", 0.2419, 0.117, 0.0759], ["C", "4c", 0, 0.3749, 0.25]], "relaxed_in": "OFR2", "starting_structure": "a measured one from the Crystallography Open Database"}, "values": {"longitudinal_sound_speed_of_a_polycrystal_in_km/s": 8.48, "shear_sound_speed_of_a_polycrystal_in_km/s": 4.58, "Debye_mean_of_the_sound_speeds_in_km/s": 5.1, "highest_sound_speed_in_any_direction_in_km/s": 8.7, "lowest_sound_speed_in_any_direction_in_km/s": 4.1, "acoustic_impedance_of_a_polycrystal_in_MRayl": 49.7, "Debye_temperature_from_the_elastic_constants_in_K": 688, "least_lattice_thermal_conductivity_at_300_K_by_Cahill's_model_in_W/(m_K)": 1.46, "lattice_thermal_conductivity_at_300_K_by_Slack's_formula_in_W/(m_K)": null}, "notes_on_the_results": {"notes": ["Sound, from the elastic constants by VASP's OFR2: in a polycrystal 8.48 km/s lengthwise and 4.58 in shear, from a bulk modulus of 258 GPa, a shear modulus of 123 GPa and a density of 5.87 g/cm³. Its acoustic impedance is 49.7 MRayl.", "The three waves' speeds in km/s are 8.60, 4.85 and 4.66 along a; 8.12, 4.85 and 4.52 along b; 8.55, 4.66 and 4.52 along c. Over all directions they range from 4.10 to 8.70.", "Debye temperature: 688 K, from a mean speed of 5.10 km/s, which is over the single crystal's directions and weights the slowest waves most.", "Cahill's model gives 1.46 W/(m K) at 300 K for the conductivity that its lattice would have as a glass, which is roughly the least that it could have.", "In OFR2 it is a metal, whose electrons carry and scatter heat, so Slack's estimate is left out."]}, "run_times": {"this_calculation": ["The learned potential PET-OMat, finite-difference Hessian to precondition DFT's relaxation, 6 runs (12 atoms): 14 to 18 s each on 4 vCPUs (AMD EPYC), summing to 95 s.", "VASP, OFR2 relaxation in a fixed cell for the elastic constants, 6 runs (12 atoms, 1,560 k-points): from 32 min (3 steps) to 50 min (4 steps) on 32 vCPUs (AMD EPYC), summing to 3.9 h.", "Together these used 124 vCPU-hours."]}}